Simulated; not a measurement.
{"formula": "Ca5ScIn6", "space_group": "Immm", "property": "Bader charges", "method": {"name": "r²SCAN, with Bader's analysis of the density", "program": "our DFT code", "known_error": "In our tests on over 100 crystals, our DFT code's and VASP's mean charges of an element differed by 0.01 e in the median, and by about 0.3 e at most, in perchlorates, where our DFT code's match a calculation with all the electrons."}, "notes": ["Sites are numbered by element in the order of the structure's list, and are given only where an element's atoms differ by 0.05 e or more.", "A Bader charge is not an oxidation state: in a salt it's usually smaller, and in an alloy it also counts how the atoms share the space.", "Our own script averages the atoms' charges, and gives any maximum of the density on a bond between two like atoms of a non-metal or metalloid to those atoms.", "Electrons between the atoms, as in an electride, count as an atom's unless the density has a maximum there."], "structure": {"cell": {"a": 5.406, "b": 7.445, "c": 16.191}, "sites": [["Ca", "2a", 0, 0, 0], ["Ca", "4i", 0, 0, 0.3208], ["Ca", "4j", 0.5, 0, 0.1621], ["Sc", "2d", 0.5, 0, 0.5], ["In", "4h", 0, 0.2217, 0.5], ["In", "8l", 0, 0.2699, 0.1584]], "relaxed_in": "r²SCAN", "starting_structure": "a calculated one from the Alexandria database"}, "values": {"mean_charges_e": {"Ca": 1.3, "Sc": 1.37, "In": -1.31}, "charges_of_unlike_sites_e": {"In1": -1.18, "In2": -1.38}, "mean_basin_volumes_Å3": {"Ca": 15.5, "Sc": 14.3, "In": 39.0}}, "ground_state": {"method": "r²SCAN", "program": "our DFT code", "energy_above_hull_meV_per_atom": 22, "magnetic_order": "none"}, "run_times": {"this_property": ["Our DFT code, r²SCAN single point with Bader charges (12 atoms, 320 k-points): 15 s on 16 vCPUs (AMD EPYC)."]}}